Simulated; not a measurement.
{"formula": "K2Pr4O2Cl9", "space_group": "P2_1/m", "property": "Bader charges", "method": {"name": "r²SCAN+rVV10, with Bader's analysis of the density", "program": "our DFT code", "known_error": "In our tests on ten compounds of lanthanides with 4f in the core, our DFT code's charge on the lanthanide was 0.03 to 0.08 e higher than VASP's, and no other element's differed by more."}, "notes": ["Sites are numbered by element in the order of the structure's list, and are given only where an element's atoms differ by 0.05 e or more.", "A Bader charge is not an oxidation state: in a salt it's usually smaller, and in an alloy it also counts how the atoms share the space.", "Our own script averages the atoms' charges, and gives any maximum of the density on a bond between two like atoms of a non-metal or metalloid to those atoms.", "The remaining notes are on the crystal's structure and ground state.", "Pr is calculated as trivalent, with its 4f electrons held in the core, so their moment and levels are left out. Its PAW file is pslibrary's, regenerated with an added f projector that was set by agreement with VASP.", "Pr's filled 4f level can really lie above the anions' bands, and narrow the gap greatly.", "r²SCAN+rVV10 can choose the wrong magnetic order, or give one to a crystal that really has none."], "caution": "The crystal's structure or ground state is in some doubt; see the notes after the results.", "values": {"mean_charges_e": {"K": 0.87, "Pr": 2.04, "O": -1.39, "Cl": -0.79}, "charges_of_unlike_sites_e": {"Pr1": 1.92, "Pr2": 1.91, "Pr3": 2.17}, "mean_basin_volumes_Å3": {"K": 21.3, "Pr": 19.6, "O": 12.7, "Cl": 30.7}}, "structure": {"cell": {"a": 8.339, "b": 11.362, "c": 9.433, "beta": 104.71}, "sites": [["K", "4f", 0.2424, 0.0547, 0.4454], ["Pr", "2e", 0.6145, 0.25, 0.2167], ["Pr", "2e", 0.6205, 0.25, 0.8385], ["Pr", "4f", 0.2799, 0.0435, 0.9529], ["O", "4f", 0.4526, 0.6218, 0.9889], ["Cl", "2e", 0.2464, 0.25, 0.1374], ["Cl", "2e", 0.2484, 0.25, 0.7502], ["Cl", "2e", 0.6014, 0.25, 0.5233], ["Cl", "4f", 0.1015, 0.5912, 0.13], ["Cl", "4f", 0.1196, 0.5845, 0.6895], ["Cl", "4f", 0.4907, 0.501, 0.2775]], "relaxed_in": "r²SCAN+rVV10", "starting_structure": "a measured one from the Crystallography Open Database"}, "ground_state": {"method": "r²SCAN+rVV10", "program": "our DFT code", "energy_above_hull_meV_per_atom": 46, "magnetic_order_without_4f_moments": "ferromagnetic", "kind_of_order_is_decided_in_this_method": false}, "notes_on_the_results": {"notes": ["The basins leave out 2% of the cell, where the density is under 0.001 electrons per bohr³.", "The remaining notes are on the crystal's structure and ground state.", "The magnetic order is undecided, since a rougher run with opposed spins, which are slight within the atomic spheres, ended near or below parallel spins and wasn't followed up.", "Where a spin is spread over several atoms, as here, the gap in r²SCAN+rVV10 was typically about half of HSE06's in our tests."]}, "run_times": {"this_property": ["Our DFT code, r²SCAN+rVV10 single point with Bader charges (34 atoms, 48 k-points, spin-polarised): 1.9 min on 16 vCPUs (AMD EPYC)."]}}